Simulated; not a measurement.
{"material": "amorphous Sm₀.₉Al₀.₁O₁.₀₉N₀.₂₇ on GaAs", "family": "amorphous insulators on silicon, germanium and other cubic channels", "design": {"channel": "GaAs", "host": "Sm", "guest": "Al", "share": 0.1, "nitrogen": 0.2}, "what": "one cell of amorphous Sm₀.₉Al₀.₁O₁.₀₉N₀.₂₇", "formula": "Al4Sm37N11O45", "method": "Quenched from the melt with the learned potential PET-MAD, which also gave the vibrations, and relaxed with its cell in r²SCAN (our DFT code). The gap with vibrations is from one snapshot, so its difference from the gap at rest is noisy. A gap is at Γ. It passes over one filled level for every 20 anions, and up to as many empty ones that are spread over fewer than ten atoms. The optical permittivity is from r²SCAN in VASP.", "check_against_measurements": {"summary": "This method failed its check, against internal photoemission from one group on 12 channels and photoemission from seven groups on silicon. Between channels, a change in the insulator's conduction edge over the channel's valence edge was 0.68 eV off (root mean square), where 0.5 was allowed and predicting no change gives 0.70. A change of insulator was 0.69 eV off for electrons, against 0.64, and 0.87 for holes, against 0.92. Without silica, both were about twice as far off as predicting no change. Against internal photoemission, the conduction edges of insulators other than silica lay 0.5 eV too low on silicon, on average, and 0.5 eV too high on germanium. Barriers for holes were 0.7 eV too high on average, and Al₂O₃'s and HfO₂'s on silicon 0.9 to 2.3 eV too high. Nine of the alloy channels weren't compared, SiGe among them. The channel's gap, which the barrier for electrons subtracts, is unchecked, as are the density, the permittivity and the bonds.", "properties": {}}, "known_limit": "Where our DFT code holds a lanthanide's 4f shell in the core, it uses pslibrary's PAW files with an added f projector. That projector was set by agreement with VASP, so a repeat in VASP isn't wholly independent.", "caveats": ["The learned potential treated Sm as Y. DFT has Sm with its 4f shell in the core, so the edges leave out any 4f levels.", "By our own rule, a cell is partly crystallised if its cations' strongest Bragg peak is over half a perfect crystal's. Glassy ones have 0.15 to 0.4 of it, and some lie between.", "The hybrid's gaps of these glasses can miss those of real films by about 2 eV either way. Silica's is 9.9 eV against a measured 8.9 (Afanas'ev and Stesmans, 2000)."], "quench_ps": 13.8, "partly_crystallised": false, "density_g_cm3": 6.753, "optical_permittivity_zz": 4.466, "gap_ev": {"r2scan": 2.515, "hse06": 3.268, "dielectric_dependent_pbe0": 3.797, "dielectric_dependent_pbe0_with_vibrations": 3.786}, "cations": {"Al": {"anions_around": 4.0, "median_bond_angstrom": 1.845}, "Sm": {"anions_around": 5.838, "median_bond_angstrom": 2.362}}, "largest_force_left_ev_angstrom": 0.068, "structure_from_learned_potential": {"lattice_angstrom": [[11.443, 0.0, 0.0], [0.0, 11.443, 0.0], [0.0, 0.0, 11.443]], "sites_fractional": [["O", 0.1099, 0.9735, 0.9752], ["Sm", 0.7271, 0.8129, 0.8263], ["Al", 0.0135, 0.6705, 0.8966], ["Al", 0.7115, 0.5552, 0.2966], ["O", 0.374, 0.3759, 0.4662], ["O", 0.8547, 0.4566, 0.675], ["O", 0.2986, 0.9703, 0.391], ["Sm", 0.7317, 0.547, 0.9993], ["O", 0.5351, 0.583, 0.971], ["Sm", 0.1925, 0.3817, 0.4615], ["N", 0.8568, 0.6923, 0.9407], ["Sm", 0.4683, 0.268, 0.5864], ["Sm", 0.4642, 0.0608, 0.3393], ["O", 0.9117, 0.6683, 0.5557], ["O", 0.5666, 0.0126, 0.1806], ["O", 0.0699, 0.4003, 0.0875], ["O", 0.3353, 0.1383, 0.6455], ["Sm", 0.7034, 0.0494, 0.6232], ["N", 0.5859, 0.4546, 0.2735], ["O", 0.8323, 0.3958, 0.0572], ["O", 0.1295, 0.8271, 0.5294], ["Al", 0.0189, 0.048, 0.0845], ["O", 0.5802, 0.9173, 0.6887], ["Sm", 0.0236, 0.5315, 0.6716], ["O", 0.1019, 0.2291, 0.9127], ["Sm", 0.5103, 0.5597, 0.7707], ["Sm", 0.949, 0.8523, 0.5959], ["N", 0.3192, 0.1504, 0.1963], ["O", 0.0597, 0.7454, 0.7593], ["Sm", 0.2237, 0.2433, 0.7639], ["O", 0.8012, 0.918, 0.2075], ["O", 0.6204, 0.8415, 0.9878], ["Sm", 0.4566, 0.5242, 0.1471], ["N", 0.375, 0.4007, 0.771], ["Sm", 0.4191, 0.0591, 0.0574], ["Sm", 0.4353, 0.0146, 0.7554], ["Sm", 0.7195, 0.1019, 0.105], ["O", 0.5219, 0.8734, 0.3597], ["N", 0.8409, 0.9471, 0.7394], ["Sm", 0.4749, 0.5272, 0.4266], ["O", 0.0947, 0.0862, 0.6981], ["O", 0.0529, 0.9322, 0.1851], ["Sm", 0.2104, 0.8416, 0.8451], ["Sm", 0.171, 0.0785, 0.2946], ["Sm", 0.9615, 0.0645, 0.8368], ["Sm", 0.1565, 0.5546, 0.1613], ["Sm", 0.9917, 0.1961, 0.5773], ["O", 0.651, 0.6774, 0.6892], ["N", 0.573, 0.1571, 0.4646], ["Sm", 0.7384, 0.3189, 0.71], ["O", 0.1418, 0.1939, 0.4461], ["O", 0.0232, 0.6754, 0.2376], ["O", 0.5804, 0.1853, 0.7365], ["O", 0.1025, 0.3464, 0.6367], ["O", 0.7965, 0.1934, 0.2636], ["Sm", 0.2572, 0.7106, 0.6076], ["Sm", 0.9349, 0.3465, 0.2175], ["Sm", 0.2036, 0.0032, 0.5562], ["N", 0.121, 0.7244, 0.0133], ["O", 0.8863, 0.2299, 0.7849], ["O", 0.3761, 0.9312, 0.9141], ["O", 0.5786, 0.1701, 0.0078], ["O", 0.7479, 0.6529, 0.1764], ["Sm", 0.2576, 0.5216, 0.8816], ["Sm", 0.9693, 0.3638, 0.9218], ["Sm", 0.2152, 0.2655, 0.0677], ["Sm", 0.6912, 0.303, 0.3945], ["O", 0.3186, 0.5807, 0.2753], ["N", 0.4106, 0.6971, 0.4989], ["O", 0.6532, 0.6507, 0.4127], ["O", 0.0543, 0.1731, 0.166], ["N", 0.0633, 0.5195, 0.8564], ["O", 0.0851, 0.4407, 0.314], ["O", 0.7558, 0.914, 0.4946], ["O", 0.8857, 0.0652, 0.0155], ["O", 0.3444, 0.1847, 0.9199], ["Sm", 0.5054, 0.2922, 0.886], ["Sm", 0.4467, 0.7655, 0.986], ["Al", 0.1572, 0.8616, 0.0893], ["Sm", 0.9941, 0.5918, 0.397], ["N", 0.8324, 0.4709, 0.3671], ["O", 0.2974, 0.8989, 0.6843], ["O", 0.1461, 0.5634, 0.5275], ["O", 0.9881, 0.0181, 0.4746], ["N", 0.346, 0.6826, 0.82], ["O", 0.6481, 0.4254, 0.8435], ["Sm", 0.5775, 0.7971, 0.528], ["Sm", 0.7514, 0.5658, 0.5604], ["O", 0.4785, 0.7151, 0.1717], ["Sm", 0.6293, 0.8267, 0.2049], ["Sm", 0.8368, 0.0231, 0.3652], ["Sm", 0.3557, 0.7807, 0.3174], ["Sm", 0.9073, 0.769, 0.1251], ["O", 0.3039, 0.4463, 0.0552], ["O", 0.8045, 0.2064, 0.5402], ["O", 0.3001, 0.8728, 0.1395], ["O", 0.6124, 0.418, 0.5623]]}, "structure_after_r2scan": {"lattice_angstrom": [[11.855, 0.121, -0.235], [0.121, 11.266, -0.246], [-0.235, -0.246, 12.062]], "sites_fractional": [["O", 0.1123, 0.9866, 0.9979], ["Sm", 0.7561, 0.7899, 0.7973], ["Al", 0.0242, 0.6721, 0.8997], ["Al", 0.7094, 0.5527, 0.2868], ["O", 0.3712, 0.3633, 0.4597], ["O", 0.8746, 0.415, 0.6148], ["O", 0.2988, 0.0082, 0.4059], ["Sm", 0.7161, 0.5555, 0.9904], ["O", 0.5097, 0.5186, 0.9811], ["Sm", 0.189, 0.3745, 0.4566], ["N", 0.8692, 0.6801, 0.9342], ["Sm", 0.4614, 0.2736, 0.5997], ["Sm", 0.4574, 0.0736, 0.3423], ["O", 0.9207, 0.6701, 0.5642], ["O", 0.5576, 0.0085, 0.188], ["O", 0.0582, 0.419, 0.0898], ["O", 0.3375, 0.1355, 0.6581], ["Sm", 0.6969, 0.0491, 0.5984], ["N", 0.5914, 0.4452, 0.2802], ["O", 0.8235, 0.4019, 0.0541], ["O", 0.1942, 0.8097, 0.4921], ["Al", 0.0041, 0.0576, 0.0833], ["O", 0.5834, 0.9184, 0.6854], ["Sm", 0.0278, 0.5207, 0.6681], ["O", 0.0935, 0.2354, 0.913], ["Sm", 0.522, 0.5782, 0.7427], ["Sm", 0.973, 0.8549, 0.6178], ["N", 0.3133, 0.1636, 0.202], ["O", 0.0616, 0.7598, 0.7734], ["Sm", 0.2209, 0.2439, 0.7727], ["O", 0.7819, 0.9167, 0.1995], ["O", 0.6136, 0.7153, 0.8868], ["Sm", 0.4551, 0.5223, 0.159], ["N", 0.3892, 0.4017, 0.7622], ["Sm", 0.4207, 0.0793, 0.062], ["Sm", 0.4449, 0.0129, 0.7659], ["Sm", 0.7176, 0.0927, 0.1119], ["O", 0.488, 0.8697, 0.3811], ["N", 0.8456, 0.953, 0.7194], ["Sm", 0.4714, 0.5176, 0.4267], ["O", 0.0931, 0.0849, 0.7042], ["O", 0.0178, 0.9408, 0.1781], ["Sm", 0.2149, 0.852, 0.8644], ["Sm", 0.1697, 0.0775, 0.2831], ["Sm", 0.9575, 0.0755, 0.8369], ["Sm", 0.1562, 0.5709, 0.1648], ["Sm", 0.9869, 0.2021, 0.5815], ["O", 0.682, 0.6741, 0.6628], ["N", 0.5714, 0.1625, 0.4727], ["Sm", 0.7341, 0.3243, 0.7025], ["O", 0.1118, 0.1919, 0.4385], ["O", 0.0204, 0.696, 0.2434], ["O", 0.5875, 0.193, 0.736], ["O", 0.1189, 0.3413, 0.6353], ["O", 0.7978, 0.1899, 0.2607], ["Sm", 0.2708, 0.6984, 0.6273], ["Sm", 0.927, 0.3569, 0.2124], ["Sm", 0.2062, 0.0045, 0.5595], ["N", 0.1175, 0.7304, 0.0188], ["O", 0.8889, 0.2444, 0.7798], ["O", 0.3918, 0.9319, 0.9293], ["O", 0.5768, 0.1607, 0.0004], ["O", 0.7363, 0.6516, 0.1743], ["Sm", 0.2779, 0.5149, 0.888], ["Sm", 0.9651, 0.3844, 0.9257], ["Sm", 0.2035, 0.2751, 0.0718], ["Sm", 0.6876, 0.2911, 0.3933], ["O", 0.3258, 0.5944, 0.2944], ["N", 0.4421, 0.6573, 0.5696], ["O", 0.6495, 0.6589, 0.3939], ["O", 0.0463, 0.1842, 0.1604], ["N", 0.0791, 0.5213, 0.851], ["O", 0.0884, 0.4513, 0.3111], ["O", 0.7321, 0.9173, 0.4521], ["O", 0.8768, 0.0636, 0.0089], ["O", 0.3432, 0.2138, 0.9326], ["Sm", 0.5153, 0.318, 0.894], ["Sm", 0.4634, 0.7499, 0.9765], ["Al", 0.1323, 0.8675, 0.1014], ["Sm", 0.0042, 0.6066, 0.3978], ["N", 0.8391, 0.4892, 0.354], ["O", 0.2911, 0.8998, 0.7016], ["O", 0.1481, 0.5605, 0.5358], ["O", 0.0019, 0.9909, 0.4901], ["N", 0.342, 0.685, 0.8316], ["O", 0.6644, 0.4444, 0.8273], ["Sm", 0.5767, 0.79, 0.5347], ["Sm", 0.7657, 0.556, 0.5316], ["O", 0.4875, 0.7198, 0.1582], ["Sm", 0.6254, 0.8201, 0.2586], ["Sm", 0.8577, 0.0187, 0.365], ["Sm", 0.3142, 0.7977, 0.3457], ["Sm", 0.8949, 0.7686, 0.1241], ["O", 0.2904, 0.4583, 0.0711], ["O", 0.813, 0.1729, 0.5059], ["O", 0.2446, 0.8868, 0.1954], ["O", 0.6162, 0.4196, 0.5589]]}, "run_times": ["r²SCAN and HSE06 on the channel's crystal in our DFT code (8 atoms): 46 s on 16 vCPUs (Intel Xeon).", "melt, quench and vibrations of the glass with PET-MAD, 6 runs (97 atoms): 1,919 to 2,380 s each on 4 vCPUs (AMD EPYC).", "r²SCAN relaxation of the glass in our DFT code, 6 runs (97 atoms): 232 to 1,202 s each on 16 vCPUs (AMD EPYC, Intel Xeon).", "levels of the glass in our DFT code, once with HSE06 and twice with dielectric-dependent PBE0, 6 runs (97 atoms): 254 to 548 s each on 16 vCPUs (AMD EPYC, Intel Xeon).", "melt and quench of the insulator on the channel with PET-MAD, 10 runs (224 atoms): 637 to 1,278 s each on 16 vCPUs (AMD EPYC, Intel Xeon).", "r²SCAN relaxation of the stack in our DFT code, 10 runs (224 atoms): 346 to 1,030 s each on 16 vCPUs (AMD EPYC, Intel Xeon)."]}